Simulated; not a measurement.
{"formula": "Na3AlCr2Se6", "space_group": "C2/m", "property": "Bader charges", "method": {"name": "r²SCAN, with Bader's analysis of the density", "program": "our DFT code", "known_error": "In our tests on over 100 crystals, our DFT code's and VASP's mean charges of an element differed by 0.01 e in the median, and by about 0.3 e at most, in perchlorates, where our DFT code's match a calculation with all the electrons."}, "notes": ["A Bader charge is not an oxidation state: in a salt it's usually smaller, and in an alloy it also counts how the atoms share the space.", "Our own script averages the atoms' charges, and gives any maximum of the density on a bond between two like atoms of a non-metal or metalloid to those atoms.", "The remaining notes are on the crystal's structure and ground state.", "r²SCAN can choose the wrong magnetic order, or give one to a crystal that really has none."], "caution": "The crystal's structure or ground state is in some doubt; see the notes after the results.", "structure": {"cell": {"a": 6.504, "b": 11.264, "c": 7.142, "beta": 107.65}, "sites": [["Na", "2a", 0, 0, 0], ["Na", "4g", 0, 0.3323, 0], ["Al", "2d", 0, 0.5, 0.5], ["Cr", "4h", 0, 0.1666, 0.5], ["Se", "4i", 0.2343, 0, 0.7033], ["Se", "8j", 0.2343, 0.3332, 0.7029]], "relaxed_in": "r²SCAN", "starting_structure": "a calculated one from the Alexandria database"}, "values": {"mean_charges_e": {"Na": 0.85, "Al": 2.23, "Cr": 1.3, "Se": -1.23}, "mean_basin_volumes_Å3": {"Na": 9.4, "Al": 5.6, "Cr": 10.9, "Se": 32.3}}, "ground_state": {"method": "r²SCAN", "program": "our DFT code", "energy_above_hull_meV_per_atom": 15, "magnetic_order": "ferromagnetic", "kind_of_order_is_decided_in_this_method": false}, "notes_on_the_results": {"notes": ["The remaining notes are on the crystal's structure and ground state.", "The magnetic order is undecided, since the lowest states are too close to rank with confidence.", "The gap depends on the order: in r²SCAN and on the same k-points, another state, with opposed spins and no net moment, has a gap that is 0.11 eV wider.", "Without a U, the gap in r²SCAN of a compound with moments on an open d shell can be several times too narrow."]}, "run_times": {"this_property": ["Our DFT code, r²SCAN single point with Bader charges (12 atoms, 192 k-points, spin-polarised): 45 s on 16 vCPUs (Intel Xeon)."]}}